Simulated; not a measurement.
{"formula": "SiSe2", "space_group": "P2_1/c", "property": "point defect", "of": {"defect": "Si vacancy", "site": ["Si", "4e", 0.1616, 0.1543, 0.2789]}, "method": {"name": "r²SCAN+rVV10 supercell at one k-point, searched from several starting structures in PBEsol, corrected for its size, and set against HSE06's band edges", "program": "VASP 6.6.1, with our DFT code for the band edges and the permittivity, and pydefect 0.10.1 for the correction"}, "notes": ["Charges from +2 to −4 were calculated, in a supercell of 96 atoms whose images lie 13.7 Å apart. There, at one mean-value k-point, away from Γ, VASP relaxed 55 defect structures with PBEsol, and then, with r²SCAN+rVV10, the best at each charge that the defect held. A relaxation stops, often at its first step in the second functional, once it is predicted to gain under 4 meV more in the first or 8 meV in the second, and that gain is counted. One that runs out of steps may have up to 50 meV left. The size correction (after Kumagai and Oba) uses a static permittivity of 4.4 to 8.0 by axis. Of three sites it is on the one that is lowest at a charge of −4, by 0.17 and 0.62 eV in PBEsol. Its other charges were started only there, and on another site its levels may differ. Of the four sites that Si has, only three were calculated.", "At a charge of −2 or above, the vacancy's holes can bond the anions around it in many ways. So further starting structures brought those anions together, or moved one towards the empty site. The most promising new structures, if any, were also relaxed in r²SCAN+rVV10, and count where it finds them clearly lower. A still lower one isn't ruled out.", "The remaining notes are on the crystal's structure and ground state.", "A crystal with this formula and space group has been made, but this one began from another, predicted structure, and needn't have the same arrangement of atoms.", "The gap in r²SCAN+rVV10 is typically 20 to 30% too narrow, by our tests."], "caution": "Some of these results are doubtful; see the notes after them.", "values": {"host_band_gap_eV": 3.09, "stable_charges": [0, -1, -2], "further_charges_may_be_stable": true, "transition_levels": [{"charges": "0/-1", "above_valence_band_eV": 2.18, "below_conduction_band_eV": 0.91}, {"charges": "-1/-2", "above_valence_band_eV": 2.18, "below_conduction_band_eV": 0.91}], "formation_energy_with_fermi_level_at_valence_band_top_eV": {"0": 0.96, "-1": 3.14, "-2": 5.33, "-3": 8.72, "-4": 12.17}, "formation_energy_with_fermi_level_in_mid_gap_eV": 0.96, "growth_for_these_energies": {"favours_the_defect": "most", "chemical_potentials_from_elements_at_0_K_eV": {"Si": -1.5}, "in_equilibrium_with": ["elemental Se"]}, "opposite_growth": {"chemical_potentials_from_elements_at_0_K_eV": {"Si": 0.0}, "in_equilibrium_with": ["elemental Si"], "adds_to_formation_energy_eV": 1.5}, "unpaired_electrons": {"0": 0, "-1": 1, "-2": 0}, "capture_of_a_carrier": {"charge_before": -1, "captures": "hole", "zero_phonon_line_eV": 2.18, "relaxation_energy_eV": 1.11, "mean_phonon_energy_meV": 18, "huang_rhys_factor": 60.7, "classical_barrier_to_nonradiative_capture_eV": 0.26, "emission_peak_if_radiative_eV": 1.07, "emission_width_at_300_K_eV": 0.58}}, "structure": {"cell": {"a": 6.877, "b": 16.45, "c": 11.982, "beta": 90.69}, "sites": [["Si", "4e", 0.1616, 0.1543, 0.2789], ["Si", "4e", 0.1658, 0.5034, 0.2927], ["Si", "4e", 0.3355, 0.1507, 0.7227], ["Si", "4e", 0.336, 0.693, 0.2247], ["Se", "4e", 0.0888, 0.6707, 0.0996], ["Se", "4e", 0.1617, 0.0274, 0.2011], ["Se", "4e", 0.161, 0.2467, 0.1384], ["Se", "4e", 0.2236, 0.1119, 0.8938], ["Se", "4e", 0.281, 0.0347, 0.6219], ["Se", "4e", 0.3324, 0.6092, 0.3757], ["Se", "4e", 0.3379, 0.676, 0.7879], ["Se", "4e", 0.4177, 0.171, 0.3986]], "relaxed_in": "r²SCAN+rVV10", "starting_structure": "a guess, made by putting other elements into another crystal's structure, and relaxing or resizing it with learned potentials"}, "ground_state": {"method": "r²SCAN+rVV10", "program": "our DFT code", "energy_above_hull_meV_per_atom": 0, "magnetic_order": "none"}, "notes_on_the_results": {"notes": ["Aligned by the mean electrostatic potential, HSE06's valence-band top lies 0.32 eV below r²SCAN+rVV10's, and its conduction-band bottom 0.23 eV above r²SCAN+rVV10's, whose gap is 2.54 eV with the supercell's settings. Unless it is said below, a deep level stays put while those edges move, so its depth changes by that edge's shift.", "At a charge of −2, its 4 nearest Se (at first 2.28 Å away) move by up to 0.4 Å outwards and 0.6 Å inwards, and two Se have formed a bond of 2.36 Å. At a charge of −1, with one unpaired electron and 91% of the atoms' spin on two Se, its 4 nearest Se (at first 2.28 Å away) move about 0.3 Å inwards, and two Se have formed a bond of 2.37 Å. At a charge of 0, one Se atom nearby moves 1.0 Å, and then has 1 Si at 2.28 Å and 1 Se at 2.37 Å, while 3 other Se atoms move 0.5 to 0.8 Å, and 4 atoms have between them formed 2 Se–Se bonds of 2.37 Å. At a charge of +1, with one unpaired electron and 49% of the atoms' spin on three Se, one Se atom nearby moves 1.0 Å, and then has 1 Si at 2.31 Å and 1 Se at 2.35 Å, while 4 other Se atoms move 0.5 to 0.9 Å, and 4 atoms have between them formed 2 Se–Se bonds of 2.36 Å.", "At a charge of +2 it or the atoms near it can rearrange, but the best such structure that was found misses being stable by 0.02 eV where it comes nearest: one Se atom nearby moves 2.0 Å, into the empty site, and then has 3 Se at 2.39 Å.", "At a charge of −1 the defect can capture a hole from the valence-band top, which frees 2.18 eV. The atoms then move, by 7.1 amu^½ Å in mass-weighted distance, and give 1.11 eV to phonons, so the emission peaks at 1.07 eV. Of that relaxation, 0.06 eV is the correction for the cell's size, mostly for the ions' polarisation beyond it. The motion and its forces are only those within the cell. By the forces that set off that motion, the phonons' mean energy is 18 meV, and so the Huang–Rhys factor is 61. That makes the band 0.34 eV wide at half its height in the cold, and 0.58 eV at 300 K. The two states' parabolas cross 0.26 eV up, which is the classical barrier to capture without light. Any error in HSE06's gap passes into these energies. Stiff modes rule the phonons' mean energy, so the Huang–Rhys factor is a lower bound. In our tests in GaN, this method's emission peaks were 0.15 to 0.9 eV too low.", "The energy at a charge of +1 turns on whether one of its orbitals shifts with a band edge from r²SCAN to HSE06, so neither that nor its levels are settled. Whether a charge more positive than 0 is stable isn't known, since that turns on an energy that this method can't give.", "These numbers aren't settled, and are only for information. With the Fermi level at the valence-band top, the formation energy came out at 0.80 eV at a charge of +2 and 0.78 eV at +1. Counted from the valence-band top, the runs put the level (+1/0) at 0.19 eV.", "With the Fermi level less than 0.42 eV below the conduction-band bottom its energy is below zero, so it would form until it had pushed the Fermi level back.", "The size correction reaches 3.8 eV, so the energy at a charge of −3 and −4 is less sure. The charge −1 is stable by only 0.01 eV, which is within this method's error, so it may not be stable at all. Only the nearest neighbours are listed, so longer bonds may be left out. HSE06 often makes so wide a gap too narrow, by a few tenths of an eV or, in the widest, by over 2 eV, so levels may lie further from one edge or both than is given, and one just inside the true gap may be missed. The edges' error also passes into the formation energies of charged states, and of those with a shallow or localised carrier."], "on_the_method": {"known_error": "This sort of defect wasn't checked systematically, but donors' levels deeper than 0.1 eV were 0.4 eV from measured ones on average, and anion vacancies' 0.6 eV; formation energies were 0.5 eV off for Schottky and Frenkel pairs, nearly all in halides, and a like calculation of neutral oxygen vacancies was 0.8 eV off."}}, "run_times": {"this_property": ["Our DFT code, r²SCAN single point, 2 runs (48 atoms): 16 s (8 k-points) and 29 s (36 k-points) on 16 vCPUs (AMD EPYC).", "Our DFT code, r²SCAN single point with band energies, 3 runs (48 atoms): from 18 s (20 k-points, bands at 4 k-points) to 36 s (8 k-points, bands at 28 k-points) on 16 vCPUs (AMD EPYC), summing to 75 s.", "Our DFT code, HSE06 single point with band energies (48 atoms, 4 k-points, bands at 1 k-point): 6.7 min on 32 vCPUs (Intel Xeon).", "Our DFT code, r²SCAN DFPT Γ-point phonons, permittivity and Born charges with their ground state (48 atoms, 12 k-points, 24-point k-mesh for the density and further k-points of its own for the field's response): 7.5 min on 16 vCPUs (AMD EPYC).", "pydefect, finite-size charge corrections, 54 runs: 2 to 4 s each on 4 vCPUs, summing to 2.2 min.", "Its runs, timed or not, include those on the perfect crystal, and any on an element, but not those behind its hull of competing phases."]}}